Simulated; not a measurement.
{"material": "GaP₀.₅₆₂₅Sb₀.₄₃₇₅/Cd₀.₁₂₅Mg₀.₈₇₅S on GaAs(110)", "family": "junctions between semiconductors of different families", "design": {"substrate": "GaAs", "face": "110", "first": "GaP0.5625Sb0.4375", "second": "Cd0.125Mg0.875S"}, "junction": "GaP₀.₅₆₂₅Sb₀.₄₃₇₅/Cd₀.₁₂₅Mg₀.₈₇₅S on GaAs(110)", "substrate": "GaAs", "face": "110", "method": "VASP 6.6.1, with our DFT code for an unfolding. Each layer is strained to the substrate's lattice and relaxed in r²SCAN+rVV10. Its band edges are HSE06's, plus the shift that spin–orbit coupling gives the valence edge in r²SCAN. A superlattice of the two, relaxed in r²SCAN, lines them up. An alloy's conduction edge is the centre of its lowest unfolded valley. In the first layer, high levels have a lower weight in that centre, which falls to nothing between 1.2 and 1.6 eV above the mean energy of the lower half of the valley's weight. In both layers, the small cell gives only each valley's mean over its equivalent points, which is split as the same strain splits it in the parent crystals, by their HSE06 runs. A parent with no gap, or with no run under this sign of strain, takes a similar crystal's splitting. An alloy's valence edge comes from the centre of its cell's three top levels, split again by the standard three-band formula, with its parents' calculated splitting under this strain and the cell's own strength of spin–orbit coupling. In the second layer, our DFT code unfolded the small cell's top levels in HSE06, to see which belong to Γ. In the second layer, the highest three do.", "check_against_measurements": {"summary": "Against 14 measured junctions between families, the barrier for holes missed by 0.38 eV on average and by up to 0.75. Ten have germanium or its tin alloy as one side, six of them from one laboratory, and all ten steps came out too large in size. Only two join a III–V to a II–VI, and both came out about 0.2 eV too small. The other two, with silicon and copper chloride, came out 0.6 eV too small, and silicon-rich layers were left out of these rules after that was seen. Ten were measured on (001), where the offset depends on the interface's make-up, and all were calculated on (110). Barriers for electrons missed by 0.34 on average, their changes were no better than predicting none, and the gaps weren't scored.", "properties": {"barrier for holes": {"bar": "missed, with values 0.38 eV off on average against a bar of 0.34, though its error in a change is 0.17 where predicting no change has 0.49", "least_change_taken_as_resolved": "0.65 eV"}}, "failed": {"barrier for electrons": "an error in a change of 0.34 eV, against a bar of 0.17 and 0.33 for predicting no change"}}, "limits": "The atoms are at rest and the interfaces abrupt. Each layer is taken as coherent and uniform, whether or not it could be grown so. This method's gaps are mostly too small, by up to about 0.3 eV in cubic III–V compounds, 0.5 in cubic II–VI ones and 0.9 in ZnO, so it can close a narrow gap that is really open. Real interfaces between families mix and dope each other, which is left out. Against the centre of the top levels in cells of 256 atoms, in r²SCAN without spin–orbit coupling, an alloy's valence edge was mostly within 0.04 eV, but up to 0.12 too low in alloys of very unlike anions, whose highest, partly localised level lay up to 0.18 above it. The small cell also mixes the valleys, so the conduction edge can lie 0.3 eV or more above the cell's lowest level, and is then uncertain by about 0.1. The check against measurements was made without the lower weight of high levels or the parents' splitting of the valleys, so it doesn't test those steps.", "definition": "A barrier is the step in energy that a carrier meets in passing from the first layer into the second, as the mean of the superlattice's two interfaces. For electrons it is the second layer's conduction edge less the first's, and for holes the first layer's valence edge less the second's.", "barriers_eV": {"HSE06": {"electrons": 0.036, "holes": 2.638}, "HSE06 with spin–orbit coupling": {"electrons": 0.036, "holes": 2.74}}, "alignment_as_calculated": "of type I, with both carriers in the first layer, though its smaller barrier is near enough to zero for the method's error to change the type", "first_layer": {"material": "GaP0.5625Sb0.4375", "cell": "one special quasirandom structure of 32 atoms", "unstrained_a_by_Vegards_law_A": 5.73, "mean_strain_in_plane_percent": -1.38, "strain_along_growth_axis_percent": 0.77, "mean_tensile_stress_in_plane_GPa": -2.0, "mean_bond_lengths_A": {"Ga–P": 2.377, "Ga–Sb": 2.59}, "band_gap_eV": {"HSE06": 1.395, "HSE06 with spin–orbit coupling": 1.279}, "HSE06_valleys_above_conduction_edge_eV": {"L": [0.24, 0.24, 0.0, 0.0], "Δ": [0.15, 0.15, 0.01], "X": [0.22, 0.22, 0.06], "Γ": [0.17]}, "splitting_of_top_two_valence_bands_from_its_parents_under_this_strain_eV": 0.1, "small_cells_own_highest_level_above_the_valence_edge_eV": 0.145, "structure_before_relaxing": {"cell_A": [[7.992, 0.0, 0.0], [0.0, 11.302, 0.0], [0.0, 0.0, 8.171]], "symbols": ["Ga", "P", "Ga", "P", "Ga", "Sb", "Ga", "P", "Ga", "P", "Ga", "P", "Ga", "Sb", "Ga", "Sb", "Ga", "P", "Ga", "P", "Ga", "P", "Ga", "Sb", "Ga", "P", "Ga", "Sb", "Ga", "Sb", "Ga", "Sb"], "positions_A": [[0.0, 0.0, 1.021], [0.0, 1.413, 3.064], [1.998, 2.826, 3.064], [1.998, 4.238, 1.021], [0.0, 0.0, 5.107], [0.0, 1.413, 7.15], [1.998, 2.826, 7.15], [1.998, 4.238, 5.107], [0.0, 5.651, 1.021], [0.0, 7.064, 3.064], [1.998, 8.476, 3.064], [1.998, 9.889, 1.021], [0.0, 5.651, 5.107], [0.0, 7.064, 7.15], [1.998, 8.476, 7.15], [1.998, 9.889, 5.107], [3.996, 0.0, 1.021], [3.996, 1.413, 3.064], [5.994, 2.826, 3.064], [5.994, 4.238, 1.021], [3.996, 0.0, 5.107], [3.996, 1.413, 7.15], [5.994, 2.826, 7.15], [5.994, 4.238, 5.107], [3.996, 5.651, 1.021], [3.996, 7.064, 3.064], [5.994, 8.476, 3.064], [5.994, 9.889, 1.021], [3.996, 5.651, 5.107], [3.996, 7.064, 7.15], [5.994, 8.476, 7.15], [5.994, 9.889, 5.107]]}, "structure_after_relaxing": {"cell_A": [[7.992, 0.0, 0.0], [0.0, 11.302, 0.0], [0.0, 0.0, 8.166]], "symbols": ["Ga", "P", "Ga", "P", "Ga", "Sb", "Ga", "P", "Ga", "P", "Ga", "P", "Ga", "Sb", "Ga", "Sb", "Ga", "P", "Ga", "P", "Ga", "P", "Ga", "Sb", "Ga", "P", "Ga", "Sb", "Ga", "Sb", "Ga", "Sb"], "positions_A": [[0.158, 0.007, 1.186], [0.046, 1.497, 2.997], [2.012, 2.845, 3.045], [2.018, 4.188, 1.075], [0.0, 0.167, 4.915], [0.022, 1.45, 7.181], [2.099, 2.993, 7.146], [2.027, 4.186, 5.033], [0.007, 5.478, 1.142], [0.051, 6.963, 3.005], [2.023, 8.363, 2.926], [2.035, 9.928, 1.129], [0.169, 5.621, 4.958], [0.063, 6.983, 7.178], [1.999, 8.664, 7.335], [2.018, 9.91, 5.055], [3.859, 0.128, 1.064], [3.955, 1.485, 3.028], [5.987, 2.71, 2.931], [5.968, 4.19, 1.107], [3.98, 0.278, 5.092], [3.935, 1.493, 7.202], [5.852, 2.864, 7.325], [5.98, 4.197, 5.069], [3.986, 5.507, 1.164], [3.948, 6.967, 3.003], [5.976, 8.2, 3.039], [5.979, 9.907, 1.088], [3.84, 5.654, 4.939], [3.944, 6.99, 7.178], [6.004, 8.497, 7.124], [5.961, 9.917, 5.0]]}}, "second_layer": {"material": "Cd0.125Mg0.875S", "cell": "one special quasirandom structure of 32 atoms", "unstrained_a_by_Vegards_law_A": 5.674, "mean_strain_in_plane_percent": -0.41, "strain_along_growth_axis_percent": 0.4, "mean_tensile_stress_in_plane_GPa": -0.4, "mean_bond_lengths_A": {"Cd–S": 2.531, "Mg–S": 2.443}, "band_gap_eV": {"HSE06": 4.069, "HSE06 with spin–orbit coupling": 4.055}, "HSE06_valleys_above_conduction_edge_eV": {"Γ": [0.0], "X": [0.63, 0.63, 0.62], "Δ": [0.83, 0.83, 0.82], "L": [1.76, 1.76, 1.72, 1.72]}, "splitting_of_top_two_valence_bands_from_its_parents_under_this_strain_eV": 0.025, "small_cells_own_highest_level_above_the_valence_edge_eV": 0.025, "structure_before_relaxing": {"cell_A": [[7.992, 0.0, 0.0], [0.0, 11.302, 0.0], [0.0, 0.0, 8.044]], "symbols": ["Cd", "S", "Mg", "S", "Mg", "S", "Cd", "S", "Mg", "S", "Mg", "S", "Mg", "S", "Mg", "S", "Mg", "S", "Mg", "S", "Mg", "S", "Mg", "S", "Mg", "S", "Mg", "S", "Mg", "S", "Mg", "S"], "positions_A": [[0.0, 0.0, 1.005], [0.0, 1.413, 3.016], [1.998, 2.826, 3.016], [1.998, 4.238, 1.005], [0.0, 0.0, 5.027], [0.0, 1.413, 7.038], [1.998, 2.826, 7.038], [1.998, 4.238, 5.027], [0.0, 5.651, 1.005], [0.0, 7.064, 3.016], [1.998, 8.476, 3.016], [1.998, 9.889, 1.005], [0.0, 5.651, 5.027], [0.0, 7.064, 7.038], [1.998, 8.476, 7.038], [1.998, 9.889, 5.027], [3.996, 0.0, 1.005], [3.996, 1.413, 3.016], [5.994, 2.826, 3.016], [5.994, 4.238, 1.005], [3.996, 0.0, 5.027], [3.996, 1.413, 7.038], [5.994, 2.826, 7.038], [5.994, 4.238, 5.027], [3.996, 5.651, 1.005], [3.996, 7.064, 3.016], [5.994, 8.476, 3.016], [5.994, 9.889, 1.005], [3.996, 5.651, 5.027], [3.996, 7.064, 7.038], [5.994, 8.476, 7.038], [5.994, 9.889, 5.027]]}, "structure_after_relaxing": {"cell_A": [[7.992, 0.0, 0.0], [0.0, 11.302, 0.0], [0.0, 0.0, 8.056]], "symbols": ["Cd", "S", "Mg", "S", "Mg", "S", "Cd", "S", "Mg", "S", "Mg", "S", "Mg", "S", "Mg", "S", "Mg", "S", "Mg", "S", "Mg", "S", "Mg", "S", "Mg", "S", "Mg", "S", "Mg", "S", "Mg", "S"], "positions_A": [[-0.01, -0.014, 1.016], [-0.001, 1.462, 3.078], [2.007, 2.843, 3.036], [2.0, 4.292, 1.074], [-0.003, -0.021, 5.013], [-0.056, 1.409, 6.982], [2.021, 2.847, 7.05], [2.003, 4.305, 4.978], [-0.011, 5.672, 1.02], [-0.004, 7.072, 3.023], [2.0, 8.461, 3.039], [2.053, 9.821, 1.007], [-0.009, 5.673, 5.024], [-0.002, 7.053, 7.047], [1.999, 8.456, 7.029], [1.997, 9.879, 5.033], [3.996, -0.008, 1.029], [3.997, 1.415, 3.024], [5.985, 2.853, 3.033], [5.992, 4.24, 1.007], [3.997, -0.015, 5.015], [4.063, 1.35, 7.049], [5.985, 2.856, 7.036], [5.99, 4.258, 5.033], [4.006, 5.676, 1.02], [4.001, 7.066, 3.027], [5.992, 8.463, 3.041], [5.928, 9.81, 1.011], [4.006, 5.676, 5.023], [3.995, 7.046, 7.043], [5.99, 8.458, 7.029], [5.993, 9.873, 5.03]]}}, "superlattice_before_relaxing": {"cell_A": [[7.992, 0.0, 0.0], [0.0, 11.302, 0.0], [0.0, 0.0, 32.445]], "symbols": ["Ga", "P", "Ga", "P", "Ga", "Sb", "Ga", "P", "Ga", "P", "Ga", "P", "Ga", "Sb", "Ga", "Sb", "Ga", "P", "Ga", "P", "Ga", "P", "Ga", "Sb", "Ga", "P", "Ga", "Sb", "Ga", "Sb", "Ga", "Sb", "Ga", "P", "Ga", "P", "Ga", "Sb", "Ga", "P", "Ga", "P", "Ga", "P", "Ga", "Sb", "Ga", "Sb", "Ga", "P", "Ga", "P", "Ga", "P", "Ga", "Sb", "Ga", "P", "Ga", "Sb", "Ga", "Sb", "Ga", "Sb", "Cd", "S", "Mg", "S", "Mg", "S", "Cd", "S", "Mg", "S", "Mg", "S", "Mg", "S", "Mg", "S", "Mg", "S", "Mg", "S", "Mg", "S", "Mg", "S", "Mg", "S", "Mg", "S", "Mg", "S", "Mg", "S", "Cd", "S", "Mg", "S", "Mg", "S", "Cd", "S", "Mg", "S", "Mg", "S", "Mg", "S", "Mg", "S", "Mg", "S", "Mg", "S", "Mg", "S", "Mg", "S", "Mg", "S", "Mg", "S", "Mg", "S", "Mg", "S"], "positions_A": [[0.158, 0.007, 1.186], [0.046, 1.497, 2.997], [2.012, 2.845, 3.045], [2.018, 4.188, 1.075], [0.0, 0.167, 4.915], [0.022, 1.45, 7.181], [2.099, 2.993, 7.146], [2.027, 4.186, 5.033], [0.007, 5.478, 1.142], [0.051, 6.963, 3.005], [2.023, 8.363, 2.926], [2.035, 9.928, 1.129], [0.169, 5.621, 4.958], [0.063, 6.983, 7.178], [1.999, 8.664, 7.335], [2.018, 9.91, 5.055], [3.859, 0.128, 1.064], [3.955, 1.485, 3.028], [5.987, 2.71, 2.931], [5.968, 4.19, 1.107], [3.98, 0.278, 5.092], [3.935, 1.493, 7.202], [5.852, 2.864, 7.325], [5.98, 4.197, 5.069], [3.986, 5.507, 1.164], [3.948, 6.967, 3.003], [5.976, 8.2, 3.039], [5.979, 9.907, 1.088], [3.84, 5.654, 4.939], [3.944, 6.99, 7.178], [6.004, 8.497, 7.124], [5.961, 9.917, 5.0], [0.158, 0.007, 9.352], [0.046, 1.497, 11.164], [2.012, 2.845, 11.211], [2.018, 4.188, 9.241], [0.0, 0.167, 13.081], [0.022, 1.45, 15.347], [2.099, 2.993, 15.313], [2.027, 4.186, 13.199], [0.007, 5.478, 9.308], [0.051, 6.963, 11.171], [2.023, 8.363, 11.092], [2.035, 9.928, 9.295], [0.169, 5.621, 13.124], [0.063, 6.983, 15.344], [1.999, 8.664, 15.501], [2.018, 9.91, 13.221], [3.859, 0.128, 9.23], [3.955, 1.485, 11.194], [5.987, 2.71, 11.097], [5.968, 4.19, 9.273], [3.98, 0.278, 13.259], [3.935, 1.493, 15.368], [5.852, 2.864, 15.491], [5.98, 4.197, 13.235], [3.986, 5.507, 9.33], [3.948, 6.967, 11.169], [5.976, 8.2, 11.205], [5.979, 9.907, 9.254], [3.84, 5.654, 13.105], [3.944, 6.99, 15.344], [6.004, 8.497, 15.29], [5.961, 9.917, 13.166], [7.981, 11.288, 17.348], [7.991, 1.462, 19.41], [2.007, 2.843, 19.368], [2.0, 4.292, 17.406], [7.989, 11.281, 21.345], [7.936, 1.409, 23.315], [2.021, 2.847, 23.382], [2.003, 4.305, 21.311], [7.981, 5.672, 17.352], [7.987, 7.072, 19.356], [2.0, 8.461, 19.372], [2.053, 9.821, 17.339], [7.983, 5.673, 21.356], [7.99, 7.053, 23.38], [1.999, 8.456, 23.362], [1.997, 9.879, 21.365], [3.996, 11.294, 17.361], [3.997, 1.415, 19.356], [5.985, 2.853, 19.365], [5.992, 4.24, 17.339], [3.997, 11.287, 21.347], [4.063, 1.35, 23.381], [5.985, 2.856, 23.368], [5.99, 4.258, 21.365], [4.006, 5.676, 17.353], [4.001, 7.066, 19.359], [5.992, 8.463, 19.373], [5.928, 9.81, 17.343], [4.006, 5.676, 21.355], [3.995, 7.046, 23.375], [5.99, 8.458, 23.361], [5.993, 9.873, 21.362], [7.981, 11.288, 25.404], [7.991, 1.462, 27.466], [2.007, 2.843, 27.424], [2.0, 4.292, 25.463], [7.989, 11.281, 29.401], [7.936, 1.409, 31.371], [2.021, 2.847, 31.439], [2.003, 4.305, 29.367], [7.981, 5.672, 25.408], [7.987, 7.072, 27.412], [2.0, 8.461, 27.428], [2.053, 9.821, 25.396], [7.983, 5.673, 29.412], [7.99, 7.053, 31.436], [1.999, 8.456, 31.418], [1.997, 9.879, 29.421], [3.996, 11.294, 25.417], [3.997, 1.415, 27.412], [5.985, 2.853, 27.421], [5.992, 4.24, 25.395], [3.997, 11.287, 29.404], [4.063, 1.35, 31.438], [5.985, 2.856, 31.424], [5.99, 4.258, 29.421], [4.006, 5.676, 25.409], [4.001, 7.066, 27.416], [5.992, 8.463, 27.429], [5.928, 9.81, 25.399], [4.006, 5.676, 29.411], [3.995, 7.046, 31.432], [5.99, 8.458, 31.417], [5.993, 9.873, 29.418]]}, "superlattice_after_relaxing": {"cell_A": [[7.992, 0.0, 0.0], [0.0, 11.302, 0.0], [0.0, 0.0, 32.445]], "symbols": ["Ga", "P", "Ga", "P", "Ga", "Sb", "Ga", "P", "Ga", "P", "Ga", "P", "Ga", "Sb", "Ga", "Sb", "Ga", "P", "Ga", "P", "Ga", "P", "Ga", "Sb", "Ga", "P", "Ga", "Sb", "Ga", "Sb", "Ga", "Sb", "Ga", "P", "Ga", "P", "Ga", "Sb", "Ga", "P", "Ga", "P", "Ga", "P", "Ga", "Sb", "Ga", "Sb", "Ga", "P", "Ga", "P", "Ga", "P", "Ga", "Sb", "Ga", "P", "Ga", "Sb", "Ga", "Sb", "Ga", "Sb", "Cd", "S", "Mg", "S", "Mg", "S", "Cd", "S", "Mg", "S", "Mg", "S", "Mg", "S", "Mg", "S", "Mg", "S", "Mg", "S", "Mg", "S", "Mg", "S", "Mg", "S", "Mg", "S", "Mg", "S", "Mg", "S", "Cd", "S", "Mg", "S", "Mg", "S", "Cd", "S", "Mg", "S", "Mg", "S", "Mg", "S", "Mg", "S", "Mg", "S", "Mg", "S", "Mg", "S", "Mg", "S", "Mg", "S", "Mg", "S", "Mg", "S", "Mg", "S"], "positions_A": [[0.117, 0.106, 1.115], [0.041, 1.674, 2.876], [2.009, 3.031, 3.035], [1.998, 4.415, 1.127], [0.002, 0.344, 4.807], [0.026, 1.623, 7.085], [2.101, 3.17, 7.118], [2.033, 4.359, 5.014], [-0.014, 5.676, 1.124], [0.047, 7.168, 2.963], [2.008, 8.571, 2.87], [1.997, 10.018, 1.004], [0.17, 5.786, 4.89], [0.064, 7.163, 7.11], [2.001, 8.841, 7.283], [2.027, 10.099, 5.007], [3.883, 0.092, 1.177], [3.963, 1.658, 2.971], [5.989, 2.92, 2.846], [5.996, 4.367, 0.988], [3.988, 0.473, 5.047], [3.943, 1.679, 7.148], [5.863, 3.044, 7.268], [5.979, 4.369, 5.008], [4.012, 5.664, 1.098], [3.95, 7.169, 2.909], [5.983, 8.403, 3.008], [6.0, 9.936, 0.939], [3.844, 5.83, 4.841], [3.946, 7.169, 7.091], [6.006, 8.678, 7.106], [5.96, 10.103, 4.977], [0.158, 0.182, 9.259], [0.048, 1.668, 11.073], [2.01, 3.029, 11.154], [2.017, 4.377, 9.193], [-0.003, 0.309, 12.963], [0.01, 1.556, 15.227], [2.113, 3.031, 15.117], [2.023, 4.393, 13.133], [0.008, 5.67, 9.249], [0.056, 7.152, 11.114], [2.029, 8.549, 11.049], [2.04, 10.107, 9.24], [0.164, 5.849, 13.085], [0.034, 7.079, 15.374], [2.011, 8.681, 15.402], [2.028, 10.075, 13.19], [3.867, 0.304, 9.154], [3.958, 1.666, 11.102], [5.992, 2.89, 11.033], [5.975, 4.375, 9.21], [3.994, 0.44, 13.13], [3.954, 1.59, 15.219], [5.846, 2.944, 15.31], [5.99, 4.406, 13.153], [3.991, 5.691, 9.252], [3.951, 7.148, 11.097], [5.978, 8.376, 11.224], [5.98, 10.078, 9.253], [3.852, 5.857, 13.043], [3.971, 7.057, 15.343], [5.99, 8.623, 15.374], [5.963, 10.066, 13.223], [7.999, 11.236, 17.403], [7.993, 1.29, 19.561], [2.013, 2.622, 19.375], [2.027, 4.019, 17.338], [7.987, 11.088, 21.46], [7.928, 1.237, 23.405], [2.01, 2.684, 23.388], [2.0, 4.133, 21.298], [7.995, 5.378, 17.52], [7.985, 6.897, 19.436], [2.003, 8.294, 19.415], [2.097, 9.793, 17.466], [7.979, 5.502, 21.444], [7.99, 6.883, 23.455], [2.001, 8.289, 23.435], [1.997, 9.692, 21.428], [3.99, 11.331, 17.269], [3.996, 1.224, 19.414], [5.977, 2.621, 19.474], [5.958, 4.018, 17.449], [3.998, 11.098, 21.407], [4.054, 1.182, 23.425], [5.978, 2.679, 23.439], [5.987, 4.084, 21.434], [3.986, 5.438, 17.552], [3.999, 6.902, 19.48], [5.985, 8.303, 19.381], [5.902, 9.785, 17.419], [4.004, 5.496, 21.461], [3.99, 6.871, 23.463], [5.984, 8.282, 23.397], [5.992, 9.684, 21.394], [7.983, 11.123, 25.504], [7.985, 1.294, 27.567], [2.009, 2.649, 27.448], [1.995, 4.109, 25.493], [7.994, 11.131, 29.52], [7.976, 1.291, 31.501], [1.995, 2.87, 31.597], [1.999, 4.118, 29.375], [7.979, 5.494, 25.473], [7.982, 6.905, 27.478], [2.003, 8.296, 27.472], [2.058, 9.66, 25.454], [7.995, 5.473, 29.463], [8.032, 6.886, 31.495], [1.999, 8.405, 31.5], [2.0, 9.731, 29.454], [3.994, 11.136, 25.466], [3.997, 1.233, 27.481], [5.976, 2.671, 27.461], [5.989, 4.067, 25.453], [3.99, 11.151, 29.518], [4.011, 1.286, 31.541], [5.992, 2.744, 31.5], [5.989, 4.083, 29.453], [4.001, 5.493, 25.48], [4.0, 6.89, 27.488], [5.983, 8.3, 27.403], [5.922, 9.655, 25.403], [3.99, 5.472, 29.47], [3.957, 6.889, 31.486], [5.995, 8.232, 31.262], [5.988, 9.737, 29.358]]}, "run_times": ["HSE06 levels of the 32-atom cell in our DFT code (32 atoms): 28 s on 16 vCPUs (Intel Xeon)."]}